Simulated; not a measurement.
{"material": "amorphous Si₅₇Ca₄₃ oxynitride with 31% N", "family": "silicate glasses and oxynitrides", "design": {"base": "Si", "second": "Ca", "second_percent": 43, "third": null, "third_percent": 0, "fourth": null, "fourth_percent": 0, "nitrogen": 31}, "nominal_atomic_percent": {"Ca": 18.23, "N": 17.86, "O": 39.75, "Si": 24.16}, "method": "One cell of this glass, which learned potentials quenched from the melt and DFT then relaxed. One cell's values scatter about the glass's. Springs kept the hot anions from pairing. So fast a quench leaves more disorder than a real glass has, and the composition may really crystallise or unmix. VASP then calculated the cells in r²SCAN+rVV10 at one k-point, without spin. A cell counts as relaxed if no force is over 0.15 eV/Å. A learned potential proposes how the ions follow a strain or a field, and directions in which it slides are pinned. That can leave one cell's modulus a fifth too high. The moduli are Voigt's averages, an upper bound. Neighbours are counted within 1.32 times the cation's usual distance to its three nearest anions, and their means are over the cations. The mean bond length averages each kind of bond's median. The formation energy is from the elements' crystals and molecules, whose runs had their own cutoff and k-meshes, with no correction. The electrons' responses are plain r²SCAN's. The spectrum is of independent electrons on a finer mesh, with the empty bands raised by HSE06's shift. Tauc's line is fitted where α is 30,000 to 200,000 per cm, and no gap is given where it ends well below the cells' lowest transitions. The index is at 633 nm, from ε∞ in a finite field, with that spectrum's dispersion.", "check_against_measurements": {"summary": "Against measurements on dense films and bulk glasses of oxides and oxynitrides, this method's mean error, and its root-mean-square error in a change, were: density 1% low and 5% (45 cases); Young's modulus 18% low and 21% (29 cases); index 1% high and 3% (34 cases); dielectric constant κ 3% low and 37% (76 cases); Tauc gap 13% low and 23% (31 cases, and 1 with no value). Over amorphous materials of all sorts, they were 1% high and 2% for 50 bond lengths, and 1% high and 13% for 53 coordination numbers. No formation energy or thermal conductivity was compared.", "properties": {"density": {"bar": "met", "least_change_taken_as_resolved": "12%"}, "Young's modulus": {"bar": "missed, with an error in a change of 21% (23% among films), against a bar of 11% and 64% for predicting no change", "least_change_taken_as_resolved": "26%"}, "refractive index": {"bar": "missed, with an error in a change of 4.1% among films, against a bar of 3.5% and 19% for predicting no change", "least_change_taken_as_resolved": "7%"}, "dielectric constant κ": {"bar": "missed, with an error in a change of 37% (45% among films), against a bar of 15% and 90% for predicting no change", "least_change_taken_as_resolved": "57%"}, "Tauc gap": {"bar": "missed, with an error in a change of 23%, against a bar of 9% and 39% for predicting no change", "least_change_taken_as_resolved": "26%"}, "mean bond length": {"bar": "missed, with an error in a change of 2.7% among films, against a bar of 2% and 22% for predicting no change", "least_change_taken_as_resolved": "4%"}, "mean coordination number": {"bar": "missed, with an error in a change of 13% (15% among films), against a bar of 10% and 69% for predicting no change", "least_change_taken_as_resolved": "17%"}}}, "atoms_in_the_cell": {"Ca": 18, "N": 18, "O": 41, "Si": 25}, "density_g_per_cm3": 2.876, "youngs_modulus_gpa": 94.138, "mean_coordination": 4.86, "mean_bond_length_angstrom": 2.069, "formation_energy_ev_per_atom": -2.59, "static_dielectric_constant": 9.616, "refractive_index": 1.761, "tauc_gap_ev": 5.26, "bulk_modulus_gpa": 81.865, "shear_modulus_gpa": 35.976, "electronic_dielectric_constant": 3.031, "hse06_gap_between_levels_at_gamma_ev": 4.53, "failures": [], "structure_from_the_learned_potential": {"cubic_cell_side_angstrom": 11.043, "positions_angstrom": {"Ca": [[2.553, 6.127, 9.79], [11.017, 8.175, 0.585], [1.088, 3.151, 4.916], [10.537, 3.556, 9.997], [10.356, 6.824, 3.399], [7.765, 10.3, 5.405], [0.075, 10.597, 2.851], [4.706, 4.162, 5.924], [2.748, 4.561, 2.499], [5.443, 9.821, 2.42], [8.449, 8.807, 9.058], [2.075, 1.81, 0.519], [3.686, 0.995, 7.483], [8.285, 5.813, 0.052], [0.109, 0.883, 7.681], [5.371, 8.136, 7.517], [5.377, 3.178, 9.374], [6.264, 7.26, 4.391]], "N": [[8.465, 6.098, 4.694], [9.257, 5.252, 8.893], [5.611, 9.482, 4.778], [7.305, 1.941, 1.543], [4.609, 1.718, 0.281], [4.125, 9.821, 10.982], [9.74, 3.441, 1.201], [3.766, 9.744, 6.986], [8.634, 3.265, 3.884], [2.785, 0.483, 9.652], [7.697, 4.153, 6.56], [5.478, 0.685, 8.985], [10.399, 9.963, 9.607], [1.147, 10.565, 0.621], [0.897, 4.933, 8.505], [0.892, 9.712, 7.31], [7.416, 4.746, 1.848], [2.577, 9.256, 4.829]], "O": [[1.042, 8.265, 2.768], [2.188, 7.421, 6.84], [3.474, 4.158, 8.535], [9.647, 8.851, 2.386], [3.466, 3.106, 4.304], [4.973, 5.995, 2.7], [9.308, 0.491, 3.943], [3.726, 8.208, 2.614], [1.274, 3.964, 0.724], [3.026, 6.229, 0.967], [10.855, 7.467, 8.875], [10.559, 6.009, 1.186], [4.912, 1.15, 2.898], [10.382, 2.078, 5.763], [7.761, 1.572, 5.718], [2.395, 4.867, 6.201], [6.617, 4.992, 9.031], [2.421, 6.587, 4.26], [1.767, 8.72, 9.839], [0.527, 4.583, 3.169], [7.498, 10.268, 1.468], [3.76, 0.604, 5.096], [7.711, 2.053, 8.344], [5.354, 7.577, 0.628], [1.784, 2.556, 7.163], [4.168, 7.48, 9.313], [9.734, 0.428, 0.921], [8.554, 8.039, 0.236], [2.133, 1.373, 2.989], [6.31, 8.821, 9.51], [5.561, 2.492, 6.957], [10.316, 6.316, 6.605], [8.991, 8.521, 5.751], [7.876, 0.397, 10.25], [0.088, 1.494, 9.948], [7.078, 8.095, 2.583], [4.509, 6.463, 5.923], [6.29, 4.567, 4.293], [7.72, 6.781, 7.277], [5.03, 3.556, 2.075], [7.682, 10.507, 7.732]], "Si": [[2.381, 8.139, 3.597], [4.238, 7.005, 1.616], [5.531, 2.034, 1.615], [10.637, 5.947, 8.179], [8.344, 3.335, 2.11], [2.402, 10.122, 10.544], [2.252, 9.083, 6.578], [10.84, 0.093, 10.73], [4.984, 8.449, 10.301], [7.814, 5.226, 8.001], [8.901, 6.984, 6.056], [4.144, 10.0, 5.336], [4.414, 0.405, 10.229], [3.532, 1.561, 3.783], [8.206, 8.74, 1.666], [0.468, 9.018, 8.77], [9.128, 1.846, 4.765], [2.082, 4.058, 7.711], [11.011, 4.469, 1.618], [7.925, 4.53, 4.855], [2.9, 6.395, 5.83], [7.112, 0.521, 8.802], [8.105, 0.584, 0.79], [6.014, 4.721, 2.657], [7.168, 2.543, 6.886]]}}, "structure_relaxed_by_dft": {"cubic_cell_side_angstrom": 11.041, "positions_angstrom": {"Ca": [[2.572, 6.149, 9.77], [11.0, 8.162, 0.578], [1.089, 3.143, 4.913], [10.542, 3.56, 9.999], [10.363, 6.806, 3.39], [7.759, 10.303, 5.409], [0.06, 10.565, 2.86], [4.708, 4.168, 5.942], [2.748, 4.566, 2.497], [5.444, 9.832, 2.435], [8.45, 8.791, 9.058], [2.074, 1.798, 0.541], [3.685, 1.0, 7.493], [8.247, 5.813, 0.035], [0.091, 0.882, 7.684], [5.372, 8.176, 7.501], [5.381, 3.165, 9.377], [6.269, 7.252, 4.401]], "N": [[8.465, 6.1, 4.687], [9.258, 5.265, 8.896], [5.605, 9.476, 4.788], [7.31, 1.943, 1.538], [4.612, 1.703, 0.291], [4.131, 9.813, 10.992], [9.743, 3.427, 1.196], [3.748, 9.758, 6.986], [8.636, 3.263, 3.885], [2.79, 0.479, 9.658], [7.703, 4.147, 6.564], [5.48, 0.678, 8.989], [10.396, 9.949, 9.621], [1.148, 10.557, 0.626], [0.903, 4.938, 8.501], [0.873, 9.715, 7.306], [7.422, 4.752, 1.859], [2.564, 9.27, 4.814]], "O": [[1.04, 8.255, 2.745], [2.175, 7.43, 6.827], [3.489, 4.151, 8.509], [9.634, 8.828, 2.387], [3.484, 3.128, 4.315], [4.971, 6.001, 2.708], [9.284, 0.479, 3.925], [3.725, 8.22, 2.592], [1.282, 3.957, 0.727], [3.034, 6.223, 0.956], [10.852, 7.467, 8.88], [10.553, 5.998, 1.178], [4.925, 1.159, 2.911], [10.379, 2.056, 5.751], [7.756, 1.569, 5.717], [2.39, 4.87, 6.194], [6.628, 4.974, 9.043], [2.427, 6.596, 4.248], [1.769, 8.722, 9.834], [0.525, 4.583, 3.169], [7.491, 10.263, 1.472], [3.753, 0.616, 5.1], [7.716, 2.045, 8.347], [5.363, 7.544, 0.602], [1.773, 2.557, 7.158], [4.167, 7.508, 9.287], [9.737, 0.414, 0.932], [8.541, 8.035, 0.234], [2.15, 1.407, 2.986], [6.318, 8.833, 9.509], [5.561, 2.491, 6.967], [10.319, 6.32, 6.602], [8.978, 8.526, 5.747], [7.875, 0.386, 10.257], [0.078, 1.491, 9.953], [7.046, 8.092, 2.578], [4.508, 6.467, 5.933], [6.288, 4.568, 4.299], [7.72, 6.771, 7.27], [5.031, 3.563, 2.068], [7.692, 10.498, 7.736]], "Si": [[2.381, 8.148, 3.584], [4.247, 7.003, 1.61], [5.539, 2.037, 1.615], [10.64, 5.951, 8.178], [8.349, 3.338, 2.11], [2.407, 10.117, 10.553], [2.237, 9.096, 6.571], [10.84, 0.086, 10.736], [4.99, 8.454, 10.297], [7.82, 5.22, 8.001], [8.902, 6.983, 6.049], [4.135, 10.008, 5.338], [4.418, 0.399, 10.235], [3.549, 1.582, 3.792], [8.188, 8.732, 1.668], [0.467, 9.017, 8.768], [9.119, 1.839, 4.752], [2.082, 4.062, 7.7], [11.01, 4.46, 1.615], [7.929, 4.53, 4.852], [2.897, 6.401, 5.825], [7.117, 0.514, 8.809], [8.107, 0.584, 0.801], [6.014, 4.725, 2.662], [7.17, 2.542, 6.887]]}}, "run_times": ["melt and quench on the learned potential PET-MAD-S 1.6 (with VASP's single points, to correct its pressure), 4 runs (99 to 102 atoms): 4,793 to 5,213 s each on 4 vCPUs (AMD EPYC).", "r²SCAN+rVV10 relaxation in VASP, 6 runs (99 to 102 atoms): 260 to 589 s each on 16 vCPUs (AMD EPYC, Intel Xeon).", "r²SCAN response to a field in VASP, 4 runs (99 to 102 atoms): 984 to 2,523 s each on 16 vCPUs (AMD EPYC).", "r²SCAN+rVV10 force constants in VASP, 4 runs (99 to 102 atoms): 506 to 829 s each on 16 vCPUs (AMD EPYC, Intel Xeon).", "r²SCAN+rVV10 elastic constants in VASP, 6 runs (99 to 102 atoms): 674 to 852 s each on 16 vCPUs (AMD EPYC, Intel Xeon).", "HSE06 levels in VASP, 4 runs (99 to 102 atoms): 116 to 214 s each on 16 vCPUs (AMD EPYC, Intel Xeon).", "r²SCAN optical spectrum in VASP, 4 runs (99 to 102 atoms): 416 to 697 s each on 16 vCPUs (AMD EPYC, Intel Xeon).", "melt and quench on the learned potential PET-MAD-S 1.6, 2 runs (101 atoms): 4,122 to 4,444 s each on 4 vCPUs (AMD EPYC, Intel Xeon)."]}